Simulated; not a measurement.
{"formula": "Mn5Si3", "space_group": "P6_3/mcm", "property": "vacancy", "of": {"defect": "Si vacancy", "charge": 0}, "method": {"name": "r²SCAN supercell, relaxed in a fixed cell", "program": "dft", "known_error": "In 25 pure metals the vacancy's energy was 0.3 eV from the measured one on average and up to 1.1 eV off; no alloy or metallic compound was checked, and of magnetic compounds only two oxides, whose O vacancies were 0.3 and 0.9 eV too high."}, "notes": ["It is in a ferromagnetic supercell of 96 atoms that repeats every 9.6 Å.", "In the compound the chemical potential of Si is at most its element's, and wherever it is lower, the vacancy costs less by as much.", "The remaining notes are on the crystal's structure and ground state.", "r²SCAN can give a metal moments that are too large, or that the real one lacks, and can choose the wrong order.", "r²SCAN's large moments on Mn made several metals' volumes over 5% too large in our tests."], "structure": {"cell": {"a": 6.961, "c": 4.822}, "sites": [["Mn", "4d", "1/3", "2/3", 0], ["Mn", "6g", 0.2429, 0, 0.25], ["Si", "6g", 0.5999, 0, 0.25]], "relaxed_in": "r²SCAN", "starting_structure": "a measured one from the Crystallography Open Database"}, "values": {"formation_energy_with_its_atom_put_in_its_element_eV": 2.72, "the_same_with_no_atom_moved_eV": 2.8, "element_as": "Si (space group Fd-3m)", "change_of_net_moment_muB": 1.9}, "ground_state": {"method": "r²SCAN", "program": "dft", "energy_above_hull_meV_per_atom": 0, "magnetic_order": "ferromagnetic"}, "notes_on_the_results": {"notes": ["Relaxing moves the nearest atoms: 9 Mn by between 0.10 Å inwards and 0.06 Å outwards; 2 Si by under 0.01 Å on average.", "A learned potential (PET-OMat) gave DFT its first guess, and found no other low minimum by pushing the atoms around this vacancy."]}, "run_times": {"this_property": ["The learned potential PET-OMat, relaxations of a supercell with a vacancy (95 atoms, 1 defect position): 31 s on 16 vCPUs (Intel Xeon).", "r²SCAN relaxation in a fixed cell, 2 runs (3×3×3 k-mesh, spin-polarised): 3.9 min (96 atoms, 4 steps) and 5.2 min (95 atoms, 6 steps) on 16 vCPUs (AMD EPYC).", "r²SCAN single point, 3 runs (spin-polarised): from 18 s (16 atoms, 900 k-points) to 12 min (95 atoms, 150 k-points) on 16 vCPUs (AMD EPYC), summing to 15 min.", "r²SCAN single point (16 atoms, 162 k-points, spin-polarised): 25 s on 4 vCPUs (AMD EPYC).", "Together these used 6.7 vCPU-hours.", "Its runs, timed or not, include those on the perfect crystal, but not any shared ones behind its element's energy."]}}